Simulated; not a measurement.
{"formula": "Ti4NbNi5Sn5", "space_group": "R3m", "property": "Mössbauer parameters", "of": {"nucleus": "119Sn"}, "method": {"name": "r²SCAN", "program": "dft", "known_error": "In our tests its isomer shifts missed 27 measured ones by 0.12 mm/s on average, and its splittings were typically a quarter off, and too large for tin(II)."}, "notes": ["The parameters are for atoms at rest. Velocities are for the γ ray of 23.87 keV. The splitting has the sign of eQVzz, for the excited level's tabulated quadrupole moment Q of −132 mb (Stone, IAEA, INDC(NDS)-0833, 2021). A site's number counts its element's sites in the structure's order.", "The isomer shift is against CaSnO₃ or SnO₂, from the density at the nucleus by a straight line that is fitted to the measured shifts of 27 sites. How well it ranks similar crystals hasn't been tested.", "Spin–orbit coupling is left out, which can move the gradients at and beside Sn. In our tests it moved some heavy elements' by next to nothing, and Bi's in Bi₂Se₃ by over half."], "values": {"sites": {"Sn1": {"isomer_shift_mm_per_s": 1.5, "quadrupole_splitting_mm_per_s": -0.01, "Vzz_1e21_V_per_m2": 0.09, "asymmetry": 0, "Vzz_axis": "along c (towards a neighbouring Ni)"}, "Sn2": {"isomer_shift_mm_per_s": 1.48, "quadrupole_splitting_mm_per_s": 0.27, "Vzz_1e21_V_per_m2": -3.23, "asymmetry": 0, "Vzz_axis": "along c (towards a neighbouring Ni)"}, "Sn3": {"isomer_shift_mm_per_s": 1.5, "quadrupole_splitting_mm_per_s": -0.07, "Vzz_1e21_V_per_m2": 0.82, "asymmetry": 0, "Vzz_axis": "along c (towards a neighbouring Ni)"}, "Sn4": {"isomer_shift_mm_per_s": 1.5, "quadrupole_splitting_mm_per_s": 0.06, "Vzz_1e21_V_per_m2": -0.68, "asymmetry": 0, "Vzz_axis": "along c (towards a neighbouring Ni)"}, "Sn5": {"isomer_shift_mm_per_s": 1.48, "quadrupole_splitting_mm_per_s": -0.25, "Vzz_1e21_V_per_m2": 2.96, "asymmetry": 0, "Vzz_axis": "along c (towards a neighbouring Ni)"}}, "mean_isomer_shift_mm_per_s": 1.49}, "structure": {"cell": {"a": 4.183, "c": 51.289}, "sites": [["Ti", "3a", 0, 0, 0], ["Ti", "3a", 0, 0, 0.1988], ["Ti", "3a", 0, 0, 0.3997], ["Ti", "3a", 0, 0, 0.7993], ["Nb", "3a", 0, 0, 0.599], ["Ni", "3a", 0, 0, 0.1494], ["Ni", "3a", 0, 0, 0.3498], ["Ni", "3a", 0, 0, 0.5491], ["Ni", "3a", 0, 0, 0.7496], ["Ni", "3a", 0, 0, 0.949], ["Sn", "3a", 0, 0, 0.0995], ["Sn", "3a", 0, 0, 0.3002], ["Sn", "3a", 0, 0, 0.4991], ["Sn", "3a", 0, 0, 0.6998], ["Sn", "3a", 0, 0, 0.8983]], "relaxed_in": "r²SCAN", "starting_structure": "a guess, made by putting other elements into another crystal's structure, and relaxing or resizing it with learned potentials"}, "ground_state": {"method": "r²SCAN", "program": "dft", "energy_above_hull_meV_per_atom": 10, "magnetic_order": "none"}, "notes_on_the_results": {"notes": ["By Löwdin's projections, Sn2's valence shell holds 1.37 s and 3.24 p electrons, of which the p orbital along the axis of Vzz holds 1.09 electrons, and the two across it 1.07 each on average; Sn3's valence shell holds 1.42 s and 3.33 p electrons, of which the p orbital along the axis of Vzz holds 1.11 electrons, and the two across it 1.11 each on average; Sn5's valence shell holds 1.37 s and 3.24 p electrons, of which the p orbital along the axis of Vzz holds 1.07 electrons, and the two across it 1.08 each on average. These counts move charge from anions to cations, so they compare only between sites with like neighbours, and to about 0.03 electron. In our tests an imbalance of under 0.2 electron followed the gradient poorly. In a few test crystals an s electron was worth about +3.6 mm/s of shift, and a p electron −0.4.", "The remaining notes are on the crystal's structure and ground state.", "The ground state's Fermi level lies about 0.4 eV above a gap of about 0.4 eV, with 1 electron between them for every 15 atoms."]}, "run_times": {"this_property": ["r²SCAN single point with electric field gradients (15 atoms, 675 k-points): 47 s on 16 vCPUs (Intel Xeon).", "r²SCAN single point with electric field gradients (15 atoms, 361 k-points): 2.3 min on 4 vCPUs (Intel Xeon).", "r²SCAN single point (15 atoms, 361 k-points): 2.9 min on 4 vCPUs (Intel Xeon).", "Together these used 33 vCPU-minutes."]}}